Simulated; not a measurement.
{"formula": "Rb2CuCl3", "space_group": "Pnma", "property": "lattice thermal conductivity", "of": {"temperature_K": 600}, "method": {"name": "the phonons' Boltzmann equation with three-phonon, four-phonon and isotope scattering, and wave-like tunnelling between branches, on forces from r²SCAN+rVV10", "program": "The DFT code, phono3py 4.13 and FourPhonon 1.3, with our own scripts for the force constants", "known_error": "In our tests near 300 K, some in PBEsol, crystals that were too anharmonic for this method or had imaginary modes came out at 0.3 to 4 times the measured value."}, "notes": ["The crystal is taken as perfectly ordered, and any mixing of its elements on one kind of site, as in a solid solution, would usually lower the conductivity, and greatly if their masses differ widely.", "An element's sites are numbered in the order in which the structure lists them.", "Wavevectors q are in the reciprocal axes of the conventional cell.", "The remaining notes are on the crystal's structure and ground state.", "r²SCAN binds monovalent Cu in halides too weakly against divalent Cu and the metal, by 0.3 to 0.5 eV for each Cu atom in our tests against measurement. So it makes the real CuCl, CuBr and CuI unstable, and halides with less Cu too stable.", "r²SCAN+rVV10 puts Cu's and Ag's filled d levels too high, so such a compound's gap is typically 1 to 2 eV too narrow, and can close."], "caution": "Some of these results are doubtful; see the notes after them.", "values": {"conductivity_W_per_m_K": null}, "structure": {"cell": {"a": 12.412, "b": 4.136, "c": 12.903}, "sites": [["Rb", "4c", 0.0141, 0.25, 0.1727], ["Rb", "4c", 0.1718, 0.25, 0.5273], ["Cu", "4c", 0.2559, 0.25, 0.8088], ["Cl", "4c", 0.1401, 0.25, 0.9501], ["Cl", "4c", 0.274, 0.25, 0.2223], ["Cl", "4c", 0.4353, 0.25, 0.8607]], "relaxed_in": "r²SCAN+rVV10", "starting_structure": "a calculated one from the Materials Project"}, "ground_state": {"method": "r²SCAN+rVV10", "program": "dft", "energy_above_hull_meV_per_atom": 5, "magnetic_order": "none"}, "notes_on_the_results": {"notes": ["The conductivity isn't settled, since in displacements as large as thermal motion's at 600 K the cubic forces are 48.6% of the harmonic ones, and we trust force constants of the lattice at rest only up to 30%. The fitted force constants give no imaginary phonon.", "Its phonons' widths are on average 23.2% of their frequencies, counting none as over 100%, where we trust this perturbation theory only up to 8%. Without four-phonon scattering, whose calculated rates are unsure once they are so high, the mean width would be 13.7%. The solution itself came to 0.43 W/(m K), as a mean over directions. That and the figures below may be far off, and count as no values. In our tests, crystals that were too anharmonic mostly came out at 0.4 to 0.9 times their measured conductivities, but CuI at 4 times. The force constants were fitted to the forces in 58 randomly displaced supercells, with Born charges found by perturbation theory with r²SCAN.", "By direction, the solution came to 0.43 W/(m K) along a, 0.45 along b and 0.42 along c.", "The heat capacity is 1.49 MJ/(m³ K). In displacements as large as classical thermal motion's, the cubic forces are 49% of the harmonic ones. The strongest bonds set that figure, which says little of a loosely held atom. Over all the modes, most of which carry little heat, the phonons' widths are on average 23.2% of their frequencies, and would be 13.7% without four-phonon scattering. Four-phonon collisions make 22% of the scattering of those that carry the heat.", "Half of the heat is carried by phonons below 26 cm⁻¹, and nine tenths below 65, in a spectrum that reaches 236. Half is carried by free paths of over 5.9 nm, in modes that hold 0.59% of the heat capacity. Half is carried by phonons that are faster than 1.6 km/s, and half by those that live longer than 3.3 ps. These medians follow whichever modes still carry the heat, so more scattering can raise them.", "By frequency, 30% of the heat is carried below 20 cm⁻¹, and from there, in steps of 10 cm⁻¹, the shares are 25, 18, 10, 6, 3, 3 and 2%, with 4% above 90. By branch, counted from the lowest at each wavevector, the first 6 carry 20, 20, 26, 5, 5 and 4%, and the other 66 together 21%.", "These are the 8 modes with the largest shares of the heat on this mesh of 325 wavevectors, each with its number of equivalent wavevectors, its frequency, speed and lifetime, and their joint share: branch 3 at q = (0, 0, 1/5), ×2, 18 cm⁻¹, 3.4 km/s, 15 ps, 5.1%; branch 3 at q = (1/5, 0, 0), ×2, 19 cm⁻¹, 3.3 km/s, 12 ps, 4.0%; branch 3 at q = (1/5, 0, 1/5), ×4, 26 cm⁻¹, 3.2 km/s, 6.1 ps, 3.4%; branch 3 at q = (0, 1/13, 0), ×2, 20 cm⁻¹, 3.1 km/s, 7.0 ps, 2.5%; branch 1 at q = (0, 1/13, 1/5), ×4, 13 cm⁻¹, 1.5 km/s, 19 ps, 2.5%; branch 3 at q = (1/5, 1/13, 0), ×4, 26 cm⁻¹, 3.0 km/s, 4.8 ps, 2.4%; branch 3 at q = (1/5, 1/13, 1/5), ×8, 31 cm⁻¹, 2.6 km/s, 3.3 ps, 2.3%; branch 1 at q = (1/5, 1/13, 1/5), ×8, 16 cm⁻¹, 1.6 km/s, 7.7 ps, 2.1%. The modes nearest Γ also stand for the longer waves that the mesh misses, so their shares, and those of the lowest frequencies, depend on the mesh. The four-phonon rates are sampled at random, so the lifetime and share of a mode that is scattered mostly that way can be far off.", "It would be 16% higher without four-phonon scattering, the same with one isotope of each element, and the same by relaxation times, which treat every collision as resisting the flow. Tunnelling between modes gives 49% of it, or 0.21 W/(m K), which is left out of the shares of the heat above. Our own correction for the longest sound waves, which phono3py's mesh samples poorly, gives 8% of the conductivity. In grains of 100 nm, whose walls scatter every phonon, it is 0.41 W/(m K), or 95% as much. That includes 0.21 W/(m K) of tunnelling, which was calculated again with the walls' scattering added to the modes' widths. Of the heat in those grains, tunnelling aside, half is carried below 30 cm⁻¹ and nine tenths below 69, and the lowest three branches carry 62%. With tunnelling, the conductivity within such a grain is 0.41 W/(m K) along a, 0.43 along b and 0.39 along c. Tunnelling isn't calculated again for the mean values without four-phonon scattering and with one isotope of each element, but is held at 0.21 W/(m K).", "By the fitted force constants, the lowest optical mode at Γ is 33 cm⁻¹, moving the atoms mostly along b, with 59% of its kinetic energy on Rb (46% on Rb1 and 13% on Rb2), 30% on Cl (13% on Cl1 and 12% on Cl3) and 11% on Cu; and the lowest mode of the waves that double the cell, at q = (1/2, 0, 0), is 21 cm⁻¹, moving the atoms mostly along b, with 46% of its kinetic energy on Rb (25% on Rb2 and 21% on Rb1), 29% on Cl (11% on Cl2) and 25% on Cu. Under 40 cm⁻¹ the fit can be off by tens of cm⁻¹, and can hide a weak instability. A mode can be low because its atoms are heavy, so these shares needn't show which atom is held most loosely.", "At 600 K its phonons are strongly damped. Heat then also shifts their frequencies, which is left out, and can change the value by a third or more.", "A separate calculation of its harmonic spectrum, by frozen waves, found no imaginary mode at its own wavevectors."]}, "run_times": {"this_property": ["Drawing of randomly displaced supercells: 1 s on 4 vCPUs (AMD EPYC).", "r²SCAN+rVV10 single point, 54 runs: from 8 s (96 atoms, 1 k-point) to 40 s (120 atoms, 4 k-points) on 16 vCPUs (AMD EPYC), summing to 14 min.", "r²SCAN+rVV10 single point, 8 runs (72 atoms, 1 k-point): 17 to 24 s each on 4 vCPUs (AMD EPYC), summing to 2.8 min.", "r²SCAN DFPT permittivity and Born charges with their ground state (24 atoms, 32 k-points, further k-points of its own for the field's response): 44 s on 16 vCPUs (AMD EPYC).", "phono3py and FourPhonon, phonon Boltzmann transport with three-phonon scattering and randomly sampled four-phonon processes, after a fit of force constants to given forces (24 atoms, 325 three-phonon q-points): 5.5 min on 16 vCPUs (Intel Xeon).", "Together these used 5.7 vCPU-hours."]}}